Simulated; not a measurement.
{"formula": "Mg8CuAg2", "space_group": "C2/m", "property": "optical response and colour of a metal", "method": {"name": "r²SCAN", "program": "dft", "known_error": "In our tests on 21 metals, its reflectance near 633 nm missed the measured one by 4 percentage points in the median, but by 19 to 28 in copper, TiN and AuAl₂, and in an earlier test by 38 in VN."}, "notes": ["The spectrum is that of independent particles, without local fields or spin–orbit coupling. The free electrons' damping isn't calculated, but taken as 0.1 eV. The transitions between bands are smeared by 0.1 eV, and their lifetimes, which would smooth peaks and dips, are left out.", "A reflectance is a flat surface's at normal incidence, and the colour is that of its mirror reflection in daylight. They and ε are means over polarisations. The film is free-standing and has that mean ε, and the sunlight is AM1.5G. The sphere is far smaller than the wavelength, and a value for a range is a mean over photon energy.", "The lowest plasmon is taken as the first energy at which ε₁ rises through zero with an ε₂ under 2, or under 5 if that zero is sharp. The strongest peak of energy loss can lie far higher. Over 8 eV ε₁ often grazes zero, so the plasmon can be many eV wide, and another zero could have counted. Its energy hasn't been tested against measurement."], "values": {"unscreened_plasma_energy_of_free_electrons_eV": 6.37, "least_unscreened_plasma_energy_over_polarisations_eV": 5.52, "polarisation_of_plasmon_and_onset": "in the direction in which the crystal conducts best", "lowest_plasmon_eV": 10.31, "interband_onset_eV": null, "reflectance_percent": {"450 nm": 81, "550 nm": 80, "633 nm": 82, "650 nm": 82}, "permittivity_at_633_nm": {"ε1": -26, "ε2": 18}, "interband_ε2": {"0.5 eV": 99, "0.75 eV": 56, "1 eV": 29, "1.25 eV": 25, "1.5 eV": 36, "2 eV": 16, "3 eV": 5.2, "5 eV": 1.3}, "plasmonic_quality_−ε1/ε2_at_633_nm": 1.4, "colour_CIELAB": {"L*": 92, "a*": 1, "b*": 0, "C*": 1}, "sunlight_absorbed_by_an_opaque_piece_percent": 19, "daylight_through_a_10_nm_film_percent": 21, "width_of_hyperbolic_range_eV": 0.0, "absorption_of_a_small_sphere_in_water_um2_per_um3": {"400 to 700 nm": 9.2, "700 to 1350 nm": 2.9}, "mean_interband_ε2_from_800_to_2500_nm": 43}, "structure": {"cell": {"a": 15.273, "b": 4.687, "c": 6.576, "beta": 113.33}, "sites": [["Mg", "4i", 0.107, 0, 0.4273], ["Mg", "4i", 0.1593, 0, 0.9251], ["Mg", "4i", 0.3145, 0, 0.752], ["Mg", "4i", 0.482, 0, 0.2275], ["Cu", "2a", 0, 0, 0], ["Ag", "4i", 0.3189, 0, 0.3262]], "relaxed_in": "r²SCAN", "starting_structure": "a calculated one from the Alexandria database"}, "ground_state": {"method": "r²SCAN", "program": "dft", "energy_above_hull_meV_per_atom": 42, "magnetic_order": "none"}, "notes_on_the_results": {"notes": ["The free electrons' plasma energy is 6.37 eV (6.9 along c, 6.6 along b and 5.5 perpendicular to the bc plane). The plasmon is given for light polarised in the direction in which the crystal conducts best. With the transitions between bands, the lowest plasmon lies at 10.31 eV, where that polarisation's ε₁ rises through zero and ε₂, with the free electrons' part, is 0.60.", "Up to 8 eV, the mean ε₂ of the transitions between bands has a local peak of 37 at 1.6 eV. For light polarised in the direction in which the crystal conducts best, the ε₂ of the transitions between bands is already over 1 at 0.3 eV, the lowest energy that is looked at, so no onset is given. A clear window, in which it stays under 1 just above the plasmon, is looked for only where the plasmon lies under 5 eV.", "At 633 nm, depending on the polarisation, the reflectance runs from 80 to 83%, a contrast of 3 points.", "The absorption of a small sphere of it in water has no strong, clear peak between 0.5 and 5 eV, but rises to 408 μm² per μm³ by 5 eV. The sphere's plasmon needs ε₁ near −3.5 and a small ε₂."]}, "run_times": {"this_property": ["r²SCAN single point with independent-particle optics (11 atoms, 315 k-points, 133 bands, k·p interpolation between the k-points): 62 s on 16 vCPUs (AMD EPYC)."]}}